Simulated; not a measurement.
{"formula": "Ag2ZnO2", "space_group": "P4_32_12", "property": "electric field gradients and quadrupole couplings", "method": {"name": "r²SCAN", "program": "dft", "known_error": "In our tests on 74 crystals, 83 quadrupole couplings of various elements lay typically 10% from the measured ones, and within 25% four times in five, though small ones can be far off."}, "notes": ["The gradients are for atoms at rest. Vzz is the tensor's principal value of largest size. A coupling is the size of eQVzz/h, for the isotope's tabulated quadrupole moment Q (Stone, IAEA, INDC(NDS)-0833, 2021).", "The remaining notes are on the crystal's structure and ground state.", "r²SCAN puts Cu's and Ag's filled d levels too high, so such a compound's gap is typically 0.8 to 1.5 eV too narrow, and can close."], "structure": {"cell": {"a": 5.957, "c": 7.966}, "sites": [["Ag", "8b", 0.0033, 0.2549, 0.1238], ["Zn", "4a", 0.7873, 0.7873, 0], ["O", "8b", 0.118, 0.7553, 0.0434]], "relaxed_in": "r²SCAN", "starting_structure": "a guess, made by putting other elements into another crystal's structure, and relaxing or resizing it with learned potentials"}, "values": {"sites": {"Ag": {"Vzz_1e21_V_per_m2": -15.9, "asymmetry": 0.25}, "Zn": {"Vzz_1e21_V_per_m2": -3.76, "asymmetry": 0.31, "Vzz_axis": "at 28° to its shortest bond (to O)", "isotope": "67Zn", "quadrupole_coupling_size_MHz": 11.1, "highest_NQR_line_MHz": 3.27}, "O": {"Vzz_1e21_V_per_m2": 2.03, "asymmetry": 0.53, "isotope": "17O", "quadrupole_coupling_size_MHz": 1.26, "highest_NQR_line_MHz": 0.359}}}, "ground_state": {"method": "r²SCAN", "program": "dft", "energy_above_hull_meV_per_atom": 12, "magnetic_order": "none"}, "run_times": {"this_property": ["r²SCAN single point with electric field gradients (20 atoms, 150 k-points): 33 s on 4 vCPUs (AMD EPYC)."]}}